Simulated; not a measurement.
{"material": "amorphous SiO₂/largely crystalline HfO₂ with an oxide layer of 75% Rb and 25% Nb", "family": "dipole layers between amorphous silica and largely crystalline hafnia", "design": {"dopant": "Nb", "codopant": "Rb", "share": 75}, "added_cations_1e14_per_cm2": {"Nb": 1.81, "Rb": 5.44}, "method": "Learned potentials made this structure. NEP89 quenched the two films, and PET-MAD relaxed them, and then, with every mass set to 25 u, melted the middle of the stack at 5000 K, held it at 3200 K for 4.5 ps, cooled it to 1400 K in 9 ps and then to 100 K, and relaxed it. r²SCAN at 500 eV (PAW, Γ point, dipole correction) then relaxed it for up to 12 steps, towards 0.12 eV/Å. Atoms tagged 0 stayed where the potentials put them, and those tagged 2 moved as one body. The undoped stacks' and crystalline oxides' values were calculated beforehand in the DFT code, with the same PAW files. A threshold shift is the vacuum step of a blank, which is the same stack with a layer of HfO₂, less this stack's.", "check_against_measurements": "This method missed its check: for six elements, differences between mean shifts were 0.32 V off, where 0.25 was allowed and predicting no change gives 0.44. That supports a large change's direction, and not its size. The other quantities are unchecked. No measured shift was compared for Nb. No measured shift was compared for Rb.", "limits": "There is no silicon channel, gate metal or fixed charge, and the layer was put at the interface by hand. The potentials have no explicit long-range electrostatics. PET-MAD's energies favour large dipoles more than r²SCAN's do, so it probably exaggerates differences between layers. The slab's free faces can set its gap. The melt's height is fixed by an assumed volume for each oxide, which the added thickness mostly repeats.", "note": "This is one small glass. Its step scatters from glass to glass by 0.6 to 1.2 V, depending on the layer, so only the mean of many is a prediction. A state's shares are as the DFT code divides it among the atoms, and another division would give other shares.", "zero_of_the_shifts": "The blank only adds HfO₂ to HfO₂, which should shift nothing, yet its vacuum step lies 0.26 ± 0.05 V from that of the stack with no layer, for an unknown cause. So the zero of these shifts is unsure by about that much, and those from the blank were mostly more negative than the measured ones.", "threshold_shift_of_all_cells_V": {"mean": -1.664, "standard_error": 0.115, "cells": 126, "mean_from_the_stack_with_no_layer": -1.396}, "r2SCAN": {"vacuum_step_hafnia_less_silica_eV": 0.454, "slab_gap_eV": 3.691, "highest_filled_state_shares": {"O": 0.95, "Si": 0.0, "Hf": 0.05, "Nb": 0.0, "Rb": 0.0}, "lowest_empty_state_shares": {"O": 0.65, "Si": 0.23, "Hf": 0.01, "Nb": 0.0, "Rb": 0.1}, "threshold_shift_V": -1.422, "largest_force_left_eV_per_angstrom": 0.08, "dopants": {"Nb": {"effective_coordination_number": 4.16, "oxygen_bond_angstrom": 1.886, "share_of_its_oxygens_on_Si": 0.22, "share_of_its_oxygens_on_Hf": 0.56}, "Rb": {"effective_coordination_number": 5.53, "oxygen_bond_angstrom": 2.921, "share_of_its_oxygens_on_Si": 0.48, "share_of_its_oxygens_on_Hf": 0.43}}, "Si_O_Si_bridges": 46, "oxygens_on_one_Si": 4, "O_O_bonds": 0}, "structure_from_the_learned_potentials": {"cell_angstrom": [10.5, 10.5, 30.0], "elements": "O O O Si O O Si O O Si Si Si O O Si Si O Si O Si O Si Si Si O O Si O Si O O O Si Si O O Si O O Si O O Si O O O O O O O O O O Si O Si Si O O Si O O O O O O O O Si O O O O Hf Hf O O O O O O O O Hf Hf O O Hf O O O Hf O O O O Hf Hf O O O O Hf O Hf O O O Hf O Hf Hf O O O O O Hf Hf Hf O O O Hf Hf O O Hf O Hf O O O Hf O Hf O O O O Hf O Hf O O O Nb Rb Rb O Nb Rb Rb Rb O O O Rb O O", "tags": "0110111100111100010000100000110111010111101111010000110011100111100010102121122122212112121111111122221112222122121112211221221112222211211222111111111111111111", "positions_angstrom": [[9.99, 1.163, 5.636], [7.221, 0.858, 11.531], [6.467, 9.319, 17.0], [6.334, 0.602, 7.426], [10.288, 8.128, 9.573], [8.016, 5.25, 13.145], [8.788, 3.835, 13.387], [0.459, 9.322, 11.675], [8.33, 4.993, 8.129], [7.31, 4.896, 9.393], [0.059, 1.508, 9.414], [4.317, 8.748, 10.106], [8.274, 9.226, 10.745], [0.406, 2.683, 10.445], [10.016, 8.405, 8.017], [2.273, 7.023, 7.246], [2.165, 5.665, 6.348], [7.742, 6.428, 12.04], [5.89, 4.426, 8.712], [10.462, 2.546, 6.425], [2.137, 4.033, 8.418], [7.879, 7.685, 6.203], [3.738, 3.977, 11.891], [8.198, 4.75, 6.512], [9.816, 9.944, 7.516], [5.176, 10.099, 6.874], [4.969, 8.501, 7.096], [7.59, 0.715, 6.408], [6.771, 1.294, 13.027], [7.247, 6.088, 10.496], [8.616, 7.689, 7.64], [9.634, 3.676, 14.744], [9.98, 3.993, 10.654], [9.677, 8.483, 11.013], [2.608, 6.528, 8.771], [8.387, 3.886, 10.252], [9.007, 10.452, 6.191], [2.756, 4.864, 10.889], [7.051, 0.474, 14.402], [7.804, 0.174, 10.195], [2.652, 0.423, 11.836], [3.49, 7.952, 6.652], [4.928, 6.699, 12.511], [9.199, 7.226, 11.944], [9.117, 0.981, 9.816], [5.137, 1.198, 12.868], [8.546, 9.016, 5.439], [9.98, 3.961, 12.285], [6.987, 0.029, 8.791], [0.841, 7.789, 7.295], [8.214, 6.169, 5.669], [1.482, 3.083, 6.065], [2.684, 8.903, 10.095], [4.194, 1.018, 11.538], [6.249, 7.796, 6.358], [5.566, 3.624, 7.313], [1.972, 5.193, 9.536], [6.516, 7.173, 12.758], [1.168, 0.365, 9.602], [2.477, 4.132, 6.833], [10.492, 2.224, 8.008], [7.581, 2.723, 13.258], [4.59, 7.617, 11.195], [4.782, 10.301, 10.559], [4.99, 5.07, 12.075], [5.664, 2.043, 7.626], [4.088, 3.887, 6.685], [4.992, 8.235, 8.685], [1.742, 9.981, 10.825], [6.736, 4.058, 6.265], [0.364, 5.226, 10.009], [9.41, 3.754, 6.082], [3.521, 0.432, 22.547], [8.965, 0.439, 20.418], [2.109, 5.689, 23.032], [2.241, 3.93, 18.917], [7.599, 9.176, 20.854], [8.729, 2.19, 24.511], [8.731, 9.186, 24.513], [2.346, 5.718, 20.809], [0.994, 0.439, 22.747], [6.245, 3.94, 22.747], [0.672, 9.19, 24.558], [6.296, 5.674, 19.342], [10.025, 0.438, 24.139], [2.323, 0.42, 18.877], [5.041, 4.053, 18.765], [2.11, 9.189, 23.032], [5.125, 7.346, 18.801], [8.73, 5.69, 24.514], [10.342, 0.289, 18.848], [8.953, 3.946, 20.436], [7.514, 3.948, 19.047], [7.585, 0.454, 18.971], [7.614, 5.702, 20.927], [7.611, 2.176, 20.89], [3.753, 7.429, 20.387], [6.334, 2.194, 19.13], [8.773, 7.433, 22.554], [3.48, 9.186, 24.505], [8.773, 0.434, 22.556], [0.671, 2.19, 24.56], [1.045, 9.201, 19.371], [0.594, 2.472, 16.989], [1.075, 5.758, 19.12], [6.246, 0.441, 22.746], [3.52, 3.936, 22.549], [0.992, 3.939, 22.744], [4.773, 7.439, 24.134], [4.029, 6.918, 13.78], [7.361, 9.19, 23.04], [2.108, 2.19, 23.031], [4.856, 9.18, 20.583], [5.919, 2.189, 24.56], [4.877, 5.678, 20.75], [7.603, 7.392, 18.952], [2.365, 9.192, 20.902], [4.772, 0.438, 24.132], [10.025, 3.938, 24.138], [0.998, 2.106, 18.994], [2.355, 2.169, 20.826], [0.994, 7.438, 22.746], [6.246, 7.44, 22.748], [3.674, 3.925, 20.372], [4.773, 3.938, 24.133], [5.92, 5.688, 24.561], [10.143, 5.701, 20.594], [6.33, 9.187, 19.149], [10.131, 9.179, 20.798], [7.36, 2.19, 23.038], [3.478, 2.187, 24.502], [3.48, 5.69, 24.503], [0.673, 5.688, 24.558], [10.025, 7.438, 24.138], [10.374, 7.549, 18.836], [8.99, 7.445, 20.429], [3.522, 7.434, 22.547], [10.113, 2.218, 20.486], [2.362, 7.501, 18.874], [8.77, 3.937, 22.556], [7.36, 5.69, 23.04], [5.919, 9.191, 24.56], [3.738, 0.473, 20.36], [6.325, 2.106, 16.969], [4.875, 2.217, 20.565], [3.044, 3.628, 13.265], [6.065, 0.442, 16.146], [3.772, 8.105, 16.33], [6.137, 4.689, 15.258], [5.094, 0.429, 18.773], [10.061, 4.195, 16.71], [3.418, 2.956, 16.532], [8.823, 7.807, 16.494], [1.202, 1.721, 13.985], [4.356, 0.384, 15.726], [4.109, 2.569, 11.015], [10.19, 4.074, 18.726], [1.441, 5.916, 13.479], [8.478, 5.055, 16.733], [0.838, 5.533, 16.848]]}, "structure_after_r2SCAN": {"cell_angstrom": [10.5, 10.5, 30.0], "elements": "O O O Si O O Si O O Si Si Si O O Si Si O Si O Si O Si Si Si O O Si O Si O O O Si Si O O Si O O Si O O Si O O O O O O O O O O Si O Si Si O O Si O O O O O O O O Si O O O O Hf Hf O O O O O O O O Hf Hf O O Hf O O O Hf O O O O Hf Hf O O O O Hf O Hf O O O Hf O Hf Hf O O O O O Hf Hf Hf O O O Hf Hf O O Hf O Hf O O O Hf O Hf O O O O Hf O Hf O O O Nb Rb Rb O Nb Rb Rb Rb O O O Rb O O", "tags": "0110111100111100010000100000110111010111101111010000110011100111100010102121122122212112121111111122221112222122121112211221221112222211211222111111111111111111", "positions_angstrom": [[9.99, 1.163, 5.636], [7.153, 0.74, 11.535], [5.942, 9.429, 16.637], [6.334, 0.602, 7.426], [10.301, 8.104, 9.565], [7.864, 5.282, 13.062], [8.649, 3.872, 13.225], [0.429, 9.337, 11.651], [8.33, 4.993, 8.129], [7.31, 4.896, 9.393], [0.017, 1.537, 9.43], [4.264, 8.823, 10.053], [8.277, 9.197, 10.664], [0.361, 2.719, 10.452], [10.016, 8.405, 8.017], [2.273, 7.023, 7.246], [2.165, 5.665, 6.348], [7.687, 6.486, 11.995], [5.89, 4.426, 8.712], [10.462, 2.546, 6.425], [2.137, 4.033, 8.418], [7.879, 7.685, 6.203], [3.67, 4.047, 11.829], [8.198, 4.75, 6.512], [9.816, 9.944, 7.516], [5.176, 10.099, 6.874], [4.969, 8.501, 7.096], [7.59, 0.715, 6.408], [6.64, 1.348, 12.951], [7.268, 6.129, 10.438], [8.616, 7.689, 7.64], [9.495, 3.566, 14.532], [9.933, 4.041, 10.585], [9.67, 8.476, 10.994], [2.608, 6.528, 8.771], [8.338, 3.848, 10.206], [9.007, 10.452, 6.191], [2.612, 4.935, 10.912], [6.796, 0.625, 14.378], [7.786, 0.159, 10.195], [2.584, 0.465, 11.767], [3.49, 7.952, 6.652], [4.877, 6.755, 12.425], [9.168, 7.252, 11.95], [9.078, 1.019, 9.846], [5.028, 1.32, 12.699], [8.546, 9.016, 5.439], [9.894, 4.15, 12.189], [6.987, 0.029, 8.791], [0.841, 7.789, 7.295], [8.214, 6.169, 5.669], [1.482, 3.083, 6.065], [2.627, 8.929, 10.024], [4.081, 1.116, 11.406], [6.249, 7.796, 6.358], [5.566, 3.624, 7.313], [1.916, 5.211, 9.508], [6.459, 7.261, 12.668], [1.108, 0.381, 9.571], [2.477, 4.132, 6.833], [10.492, 2.224, 8.008], [7.458, 2.776, 13.006], [4.535, 7.731, 11.166], [4.674, 10.408, 10.412], [4.934, 5.144, 11.925], [5.664, 2.043, 7.626], [4.088, 3.887, 6.685], [4.992, 8.235, 8.685], [1.695, 9.996, 10.783], [6.736, 4.058, 6.265], [0.287, 5.244, 9.861], [9.41, 3.754, 6.082], [3.035, 0.69, 22.111], [8.485, 0.694, 19.98], [1.622, 5.947, 22.596], [1.787, 4.206, 18.54], [7.134, 9.428, 20.411], [8.243, 2.448, 24.075], [8.245, 9.444, 24.076], [1.876, 5.996, 20.39], [0.507, 0.697, 22.31], [5.758, 4.198, 22.311], [0.185, 9.448, 24.122], [5.812, 5.931, 18.952], [9.539, 0.696, 23.702], [1.87, 0.644, 18.449], [4.577, 4.323, 18.366], [1.623, 9.446, 22.596], [4.64, 7.59, 18.418], [8.244, 5.948, 24.078], [9.876, 0.551, 18.436], [8.482, 4.2, 20.015], [7.065, 4.227, 18.592], [7.114, 0.706, 18.506], [7.147, 5.955, 20.499], [7.131, 2.438, 20.442], [3.267, 7.69, 19.981], [5.881, 2.479, 18.708], [8.286, 7.691, 22.118], [2.993, 9.444, 24.069], [8.287, 0.692, 22.119], [0.185, 2.448, 24.123], [0.558, 9.449, 18.946], [0.314, 2.677, 16.65], [0.631, 6.03, 18.716], [5.759, 0.699, 22.31], [3.034, 4.194, 22.112], [0.506, 4.197, 22.308], [4.286, 7.697, 23.697], [3.974, 6.916, 13.693], [6.875, 9.448, 22.603], [1.621, 2.448, 22.595], [4.384, 9.455, 20.147], [5.433, 2.447, 24.124], [4.4, 5.934, 20.359], [7.131, 7.618, 18.522], [1.891, 9.443, 20.466], [4.286, 0.696, 23.696], [9.539, 4.196, 23.702], [0.569, 2.331, 18.639], [1.889, 2.408, 20.396], [0.508, 7.696, 22.309], [5.76, 7.698, 22.312], [3.212, 4.186, 19.967], [4.286, 4.196, 23.696], [5.433, 5.946, 24.124], [9.674, 5.956, 20.161], [5.868, 9.4, 18.74], [9.656, 9.428, 20.367], [6.873, 2.448, 22.602], [2.992, 2.445, 24.066], [2.994, 5.948, 24.067], [0.186, 5.946, 24.122], [9.539, 7.696, 23.701], [9.893, 7.801, 18.391], [8.521, 7.693, 19.996], [3.036, 7.692, 22.111], [9.627, 2.47, 20.078], [1.889, 7.754, 18.453], [8.284, 4.195, 22.119], [6.874, 5.948, 22.604], [5.433, 9.449, 24.123], [3.275, 0.711, 19.916], [5.828, 2.409, 16.595], [4.394, 2.444, 20.1], [3.06, 3.688, 13.235], [5.541, 0.648, 15.985], [3.346, 8.308, 16.004], [5.778, 4.74, 14.984], [4.642, 0.664, 18.235], [9.758, 4.388, 16.372], [3.04, 3.316, 16.197], [8.293, 7.998, 16.021], [1.131, 1.684, 13.985], [3.908, 0.601, 15.318], [3.958, 2.665, 10.883], [9.743, 4.307, 18.325], [1.359, 5.937, 13.506], [8.181, 5.232, 16.159], [0.52, 5.753, 16.445]]}, "run_times": ["melt and quench of 2 cells with the learned potential PET-MAD, 64 runs (160 atoms): 2,134 to 6,205 s each on 4 vCPUs (AMD EPYC, Intel Xeon).", "r²SCAN relaxation, 126 runs (160 atoms): 122 to 906 s each on 16 vCPUs (AMD EPYC, Intel Xeon).", "HSE06 single point, 4 runs (160 atoms): 405 to 897 s each on 16 vCPUs (AMD EPYC, Intel Xeon)."]}